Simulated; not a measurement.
{"formula": "TmFe6Ge6", "space_group": "Immm", "property": "Bader charges", "method": {"name": "r²SCAN, with Bader's analysis of the density", "program": "our DFT code", "known_error": "In our tests on ten compounds of lanthanides with 4f in the core, our DFT code's charge on the lanthanide was 0.03 to 0.08 e higher than VASP's, and no other element's differed by more."}, "notes": ["Sites are numbered by element in the order of the structure's list, and are given only where an element's atoms differ by 0.05 e or more.", "A Bader charge is not an oxidation state: in a salt it's usually smaller, and in an alloy it also counts how the atoms share the space.", "Our own script averages the atoms' charges, and gives any maximum of the density on a bond between two like atoms of a non-metal or metalloid to those atoms.", "Electrons between the atoms, as in an electride, count as an atom's unless the density has a maximum there.", "The remaining notes are on the crystal's structure and ground state.", "Tm is calculated as trivalent, with its 4f electrons held in the core, so their moment and levels are left out. Its PAW file is pslibrary's, regenerated with an added f projector that was set by agreement with VASP.", "r²SCAN can give a metal moments that are too large, or that the real one lacks, and can choose the wrong order."], "structure": {"cell": {"a": 5.105, "b": 8.148, "c": 26.473}, "sites": [["Tm", "2a", 0, 0, 0], ["Tm", "4j", 0.5, 0, 0.1686], ["Fe", "4h", 0, 0.2511, 0.5], ["Fe", "8k", 0.25, 0.25, 0.25], ["Fe", "8l", 0, 0.2503, 0.1667], ["Fe", "16o", 0.25, 0.2494, 0.0834], ["Ge", "4g", 0, 0.3448, 0], ["Ge", "4i", 0, 0, 0.1119], ["Ge", "4i", 0, 0, 0.2231], ["Ge", "4i", 0, 0, 0.4447], ["Ge", "4j", 0.5, 0, 0.0561], ["Ge", "4j", 0.5, 0, 0.2798], ["Ge", "4j", 0.5, 0, 0.3902], ["Ge", "8l", 0, 0.1546, 0.3337]], "relaxed_in": "r²SCAN", "starting_structure": "a calculated one from the Materials Project"}, "values": {"mean_charges_e": {"Tm": 1.54, "Fe": 0.14, "Ge": -0.4}, "charges_of_unlike_sites_e": {"Ge1": -0.36, "Ge2": -0.66, "Ge3": -0.51, "Ge4": -0.17, "Ge5": -0.66, "Ge6": -0.32, "Ge7": -0.16, "Ge8": -0.36}, "mean_basin_volumes_Å3": {"Tm": 14.1, "Fe": 11.7, "Ge": 16.6}}, "ground_state": {"method": "r²SCAN", "program": "our DFT code", "energy_above_hull_meV_per_atom": 0, "magnetic_order_without_4f_moments": "antiferromagnetic"}, "run_times": {"this_property": ["Our DFT code, r²SCAN single point with Bader charges (78 atoms, 100 k-points, spin-polarised): 8.7 min on 32 vCPUs (Intel Xeon)."]}}